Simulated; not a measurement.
{"formula": "CaZr(AsO4)2", "space_group": "I-4m2", "property": "electric field gradients and quadrupole couplings", "method": {"name": "r²SCAN", "program": "dft", "known_error": "In our tests on 74 crystals, 83 quadrupole couplings of various elements lay typically 10% from the measured ones, and within 25% four times in five, though small ones can be far off."}, "notes": ["The gradients are for atoms at rest. Vzz is the tensor's principal value of largest size. A coupling is the size of eQVzz/h, for the isotope's tabulated quadrupole moment Q (Stone, IAEA, INDC(NDS)-0833, 2021). A site's number counts its element's sites in the structure's order.", "The remaining notes are on the crystal's structure and ground state.", "The gap in r²SCAN is typically 20 to 30% too narrow, by our tests."], "structure": {"cell": {"a": 6.945, "c": 6.153}, "sites": [["Ca", "2a", 0, 0, 0], ["Zr", "2c", 0, 0.5, 0.25], ["As", "2b", 0, 0, 0.5], ["As", "2d", 0, 0.5, 0.75], ["O", "8i", 0.1916, 0, 0.6693], ["O", "8i", 0.3234, 0, 0.0622]], "relaxed_in": "r²SCAN", "starting_structure": "a calculated one, made by putting other elements into a structure from the Materials Project or the Crystallography Open Database and relaxing it with the learned potential PET-OMat"}, "values": {"sites": {"Ca": {"Vzz_1e21_V_per_m2": 2.2, "asymmetry": 0.0, "isotope": "43Ca", "quadrupole_coupling_size_MHz": 2.17, "highest_NQR_line_MHz": 0.465}, "Zr": {"Vzz_1e21_V_per_m2": -3.93, "asymmetry": 0.0, "isotope": "91Zr", "quadrupole_coupling_size_MHz": 16.7, "highest_NQR_line_MHz": 5.02}, "As1": {"Vzz_1e21_V_per_m2": 0.126, "asymmetry": 0.0, "Vzz_axis": "along c", "isotope": "75As", "quadrupole_coupling_size_MHz": 0.95, "highest_NQR_line_MHz": 0.475}, "As2": {"Vzz_1e21_V_per_m2": -6.95, "asymmetry": 0.0, "Vzz_axis": "along c", "isotope": "75As", "quadrupole_coupling_size_MHz": 52.3, "highest_NQR_line_MHz": 26.1}, "O1": {"Vzz_1e21_V_per_m2": 14.1, "asymmetry": 0.03, "isotope": "17O", "quadrupole_coupling_size_MHz": 8.73, "highest_NQR_line_MHz": 2.62}, "O2": {"Vzz_1e21_V_per_m2": 12.1, "asymmetry": 0.24, "isotope": "17O", "quadrupole_coupling_size_MHz": 7.47, "highest_NQR_line_MHz": 2.22}}}, "ground_state": {"method": "r²SCAN", "program": "dft", "energy_above_hull_meV_per_atom": 9, "magnetic_order": "none"}, "notes_on_the_results": {"notes": ["By Löwdin's projections, As1's p orbital along the axis of Vzz holds 0.65 electrons, and the two across it 0.67 each on average; As2's p orbital along the axis of Vzz holds 0.65 electrons, and the two across it 0.67 each on average. These counts move charge from anions to cations, so they compare only between sites with like neighbours, and to about 0.03 electron. In our tests an imbalance of under 0.2 electron followed the gradient poorly."]}, "run_times": {"this_property": ["r²SCAN single point with electric field gradients (12 atoms, 256 k-points): 11 s on 4 vCPUs (AMD EPYC).", "r²SCAN single point (12 atoms, 256 k-points): 16 s on 4 vCPUs (AMD EPYC).", "Together these used 1.8 vCPU-minutes."]}}